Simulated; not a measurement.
{"property": "core-level binding energies and their shifts (XPS)", "surface": "bare C54-TiSi₂(001)", "species": "Ta(NtBu)(NEt2)3 ((tert-butylimido)tris(diethylamido)tantalum), after a reaction on the surface. It is split into C12H29N3Ta (bonded to the surface's Si and Ti) and C4H10N (bonded to the surface's Si and Ti). Within the adsorbate 1 Ta–N bond opened. Within the slab 3 Si–Si and 4 Si–Ti bonds opened and 1 Si–Ti and 3 Si–Si bonds formed.", "structure_from": "r²SCAN+rVV10 in our DFT code relaxed it, after a search with a learned potential. That search was for the whole adsorbate and met this product on the way, so other products may lie lower, and the barrier to it wasn't calculated. In that functional it lies at -3.26 eV from the clean slab and the free adsorbate.", "series": ["Core levels of the products of the adsorption of compounds of Ta on bare C54-TiSi₂(001), changing the ligands"], "slab": "The slab was cut from the bulk crystal, with 4 atomic layers. The lowest 2 are held at the bulk's places. Here its cell has 32 Ti, 64 Si, Ta, 16 C, 4 N and 39 H in all, on 1.57 nm², which makes 0.64 of the added species per nm². This four-layer slab takes a slight (2×1) distortion, which is calculated and not a measured one. The clean face is metastable, as a rearranged form of a slab of 96 atoms lies about 1.1 eV lower in r²SCAN+rVV10.", "definition": "A binding energy is the energy that takes one electron out of that atom's core shell, with the other electrons relaxed and the nuclei held, as in the main line of an X-ray photoelectron spectrum (XPS). It counts from the Fermi level. For a shift from a gas, the clean face's work function is added. A shift is this line less the other, so that a positive one is a higher binding energy. Its initial-state part is the change in the depth of the shell's Kohn–Sham level without a hole, and its final-state part is the rest, which is negative where the hole is better screened. Satellites, multiplets and vibrations are left out.", "method": "Plane-wave PAW DFT in VASP 6.6.1, in r²SCAN, RPBE and PBEsol, all on that one structure, with a cutoff of 450 eV, real-space projectors, Gaussian smearing of 0.15 eV, a Γ-centred 3×3 mesh, and the Coulomb kernel cut off across the vacuum. The PAW files are Ti_sv, Si_GW, Ta_pv, C, N_GW and H. Each energy is the difference of two self-consistent total energies, with and without the hole (ΔSCF). The hole is spherical and has no spin, and the rest of the core is frozen. The runs have no spin. The electron goes to the Fermi level. Our own classical correction, for a charge and its mirror image with the calculated dipole, takes out the repulsion of the hole's periodic images. Charges are Bader's, from critic2, and count the hole's own. They're only a rough guide to a shift, since a hole makes its atom's basin swell, and the border between two atoms of one element moves easily. So a species' gain of Bader electrons overstates what the hole draws from the slab, most of all where its atom is bonded to the surface. A bond here is a distance within about 0.4 Å of the sum of two covalent radii.", "scale": "The calculation gives only differences, so each functional is made to match one measured line of each element, which no shift depends on: Ta 4f7/2 at 21.6 eV from the Fermi level in tantalum (as given by the X-Ray Data Booklet); N 1s at 405.52 eV in NH3 gas (as given by Jana and Herbert, 2023); C 1s at 290.84 eV in CH4 gas (as given by Wang and Chong, 2025); Ti 2p3/2 at 453.8 eV from the Fermi level in titanium (as given by the X-Ray Data Booklet); Si 2p3/2 at 107.1 eV in SiH4 gas (our estimate from the 107.3 eV that Ozaki et al., 2016 give for Si 2p, which we take for the doublet's centre).", "known_errors": "Our lab check was on faces of metals, clean and with atoms or small molecules. r²SCAN missed 19 measured shifts of the substrate's own top atoms by 0.07 eV on average, or 20% of their mean size (RPBE by 0.06 eV and PBEsol by 0.06 eV), and by 0.1 at most, and had the right sign in 15 of the 15 of 0.2 eV or more. It missed 34 binding energies by 0.20 eV on average, or 0.05% (RPBE by 0.26 eV and PBEsol by 0.27 eV), and by 0.7 at most. In a change of those from one species or surface to another it missed by 0.29 eV, or 23% of the changes' mean size. That met our own marks. It had no case like this one, with such a species on this sort of substrate, so these values' errors may be larger. A transition metal's own line in a compound is less sure: r²SCAN missed 6 measured shifts of Ti, Cr, Fe and Co between gases by 0.45 eV on average, or 18% (HSE06 by 0.30 eV). The scale of Ta and Ti is set in a metallic crystal, and carries over to other materials less well. On such scales r²SCAN's binding energies of gases were off from measurements by -0.1 to +0.1 eV for Sn, -1.2 to -0.3 eV for Ti, -1.1 to -0.3 eV for Cr, +0.3 to +0.4 eV for Fe and +0.2 to +0.9 eV for Co (at most 0.3%), and no other element was tested. A distance between such a line and another element's has that error too, and shifts between like compounds should be surer. On the molecules by which we chose the PAW files, r²SCAN's shifts differed on average from those of all-electron PySCF, whose whole core relaxes, by 0.19 eV for Ta (6%; 3 molecules; 0.07 eV in the final-state part alone), 0.04 eV for N (1%; 8 molecules; 0.02 eV in the final-state part alone), 0.05 eV for C (1%; 10 molecules; 0.03 eV in the final-state part alone), 0.09 eV for Ti (3%; 3 molecules; 0.10 eV in the final-state part alone) and 0.18 eV for Si (7%; 6 molecules; 0.11 eV in the final-state part alone). In tests on Al, Cu or Ru, a line moved by 0.02 eV on average and 0.07 at most with the holes twice as far apart, at the same coverage (6 holes, in PBEsol); by 0.01 eV on average and 0.02 at most with a finer k-mesh (6 holes, in PBEsol); by 0.04 eV on average and 0.14 at most with a cutoff of 600 eV and exact projectors (6 holes, in r²SCAN). At the top of a tall species the holes' distance moved one by 0.11 eV. No thicker slab of a metal was tested. No shift of a surface species from a free molecule was checked against measurements, and such a one also has the error of the face's vacuum level. The lines are for this coverage, and include the field of the species in the other cells. In three PBEsol tests outside metals, a quarter of the coverage moved a line by 0.14 to 0.37 eV, or 14 to 27% of the species' change to the vacuum level. A line also depends on its structure: bonds 0.02 Å shorter moved one molecule's Hf 4f by 0.22 eV.", "not_calculated": "The lines of 5 further sorts of atom in or beside the species.", "substrate": {"about": "Its own lines are of a hole in a supercell of 108 atoms of the bulk crystal, at the slab's calculated lattice. The scales' crystals have lattices of their own, so even a pure metal's line can differ a little from the one that sets its scale.", "binding_energy_eV": {"Ti 2p3/2": {"r²SCAN": 453.35, "RPBE": 453.39, "PBEsol": 453.36}, "Si 2p3/2": {"r²SCAN": 98.97, "RPBE": 99.08, "PBEsol": 99.16}}, "clean_face's_work_function_eV": {"r²SCAN": 3.76, "RPBE": 3.66, "PBEsol": 3.84}, "work_function_with_the_species_in_r²SCAN_eV": 3.17}, "lines": [{"line": "Ta 4f7/2", "atom": "Ta1", "which_is": "Ta in C12H29N3Ta, bonded to 3 N, and to 2 Si and Ti of the surface", "atoms_like_it_with_itself": 1, "bond_lengths_ang": {"N": [1.8, 2.03, 2.19], "surface Si": [2.68, 2.72], "surface Ti": [3.32]}, "height_over_the_clean_face's_outermost_heavy_atom_ang": 2.3, "binding_energy_eV": {"r²SCAN": 23.35, "RPBE": 23.16, "PBEsol": 23.1}, "shifts": [{"from": "free Ta(NtBu)(NEt2)3's Ta bonded to 4 N", "eV": {"r²SCAN": -1.73, "RPBE": -1.65, "PBEsol": -1.51}, "initial-state_part_in_r²SCAN_eV": 0.54, "final-state_part_in_r²SCAN_eV": -2.27}], "in_r²SCAN": {"bader_charge_without_and_with_the_hole_e": [1.87, 1.41], "species'_gain_of_bader_electrons_with_the_hole": 1.08, "correction_for_the_hole's_images_already_included_eV": -0.01}}, {"line": "N 1s", "atom": "N2", "which_is": "N in C4H10N, bonded to 2 C, and to Si and Ti of the surface", "atoms_like_it_with_itself": 1, "bond_lengths_ang": {"C": [1.48, 1.48], "surface Si": [1.87], "surface Ti": [2.35]}, "height_over_the_clean_face's_outermost_heavy_atom_ang": 1.6, "binding_energy_eV": {"r²SCAN": 398.62, "RPBE": 398.61, "PBEsol": 398.77}, "shifts": [{"from": "free Ta(NtBu)(NEt2)3's N bonded to 2 C and Ta", "eV": {"r²SCAN": -0.44, "RPBE": -0.48, "PBEsol": -0.38}, "initial-state_part_in_r²SCAN_eV": 1.52, "final-state_part_in_r²SCAN_eV": -1.96}], "in_r²SCAN": {"bader_charge_without_and_with_the_hole_e": [-1.47, -1.31], "species'_gain_of_bader_electrons_with_the_hole": 0.51, "correction_for_the_hole's_images_already_included_eV": -0.01}}, {"line": "C 1s", "atom": "C3", "which_is": "C in C4H10N, bonded to 3 H and C, and to Ti of the surface", "atoms_like_it_with_itself": 1, "bond_lengths_ang": {"H": [1.09, 1.09, 1.11], "C": [1.54], "surface Ti": [2.75]}, "height_over_the_clean_face's_outermost_heavy_atom_ang": 2.5, "binding_energy_eV": {"r²SCAN": 285.3, "RPBE": 285.26, "PBEsol": 285.25}, "shifts": [{"from": "free Ta(NtBu)(NEt2)3's C bonded to 3 H and C (the mean of 6 such atoms, at 290.05 eV in r²SCAN, which lie from 289.90 to 290.23)", "eV": {"r²SCAN": -0.99, "RPBE": -1.07, "PBEsol": -0.97}, "initial-state_part_in_r²SCAN_eV": 1.26, "final-state_part_in_r²SCAN_eV": -2.25}], "in_r²SCAN": {"bader_charge_without_and_with_the_hole_e": [-0.13, -1.14], "species'_gain_of_bader_electrons_with_the_hole": 0.49, "correction_for_the_hole's_images_already_included_eV": -0.01}}, {"line": "N 1s", "atom": "N4", "which_is": "N in C12H29N3Ta, bonded to 2 C and Ta, and to Ti of the surface", "atoms_like_it_with_itself": 1, "bond_lengths_ang": {"C": [1.49, 1.49], "Ta": [2.19], "surface Ti": [2.16]}, "height_over_the_clean_face's_outermost_heavy_atom_ang": 2.3, "binding_energy_eV": {"r²SCAN": 398.44, "RPBE": 398.46, "PBEsol": 398.61}, "shifts": [{"from": "free Ta(NtBu)(NEt2)3's N bonded to 2 C and Ta", "eV": {"r²SCAN": -0.62, "RPBE": -0.63, "PBEsol": -0.53}, "initial-state_part_in_r²SCAN_eV": 1.22, "final-state_part_in_r²SCAN_eV": -1.84}], "in_r²SCAN": {"bader_charge_without_and_with_the_hole_e": [-1.27, -1.2], "species'_gain_of_bader_electrons_with_the_hole": 0.63, "correction_for_the_hole's_images_already_included_eV": -0.01}}, {"line": "N 1s", "atom": "N5", "which_is": "N in C12H29N3Ta, bonded to C and Ta", "atoms_like_it_with_itself": 1, "bond_lengths_ang": {"C": [1.43], "Ta": [1.8]}, "height_over_the_clean_face's_outermost_heavy_atom_ang": 3.2, "binding_energy_eV": {"r²SCAN": 396.55, "RPBE": 396.59, "PBEsol": 396.83}, "shifts": [{"from": "free Ta(NtBu)(NEt2)3's N bonded to C and Ta", "eV": {"r²SCAN": -1.25, "RPBE": -1.23, "PBEsol": -1.12}, "initial-state_part_in_r²SCAN_eV": 0.72, "final-state_part_in_r²SCAN_eV": -1.97}], "in_r²SCAN": {"bader_charge_without_and_with_the_hole_e": [-1.26, -1.17], "species'_gain_of_bader_electrons_with_the_hole": 0.75, "correction_for_the_hole's_images_already_included_eV": -0.02}}, {"line": "N 1s", "atom": "N6", "which_is": "N in C12H29N3Ta, bonded to 2 C and Ta", "atoms_like_it_with_itself": 1, "bond_lengths_ang": {"C": [1.47, 1.47], "Ta": [2.03]}, "height_over_the_clean_face's_outermost_heavy_atom_ang": 3.6, "binding_energy_eV": {"r²SCAN": 398.06, "RPBE": 398.09, "PBEsol": 398.26}, "shifts": [{"from": "free Ta(NtBu)(NEt2)3's N bonded to 2 C and Ta", "eV": {"r²SCAN": -0.99, "RPBE": -1.0, "PBEsol": -0.88}, "initial-state_part_in_r²SCAN_eV": 0.71, "final-state_part_in_r²SCAN_eV": -1.7}], "in_r²SCAN": {"bader_charge_without_and_with_the_hole_e": [-1.22, -1.17], "species'_gain_of_bader_electrons_with_the_hole": 0.68, "correction_for_the_hole's_images_already_included_eV": -0.05}}, {"line": "C 1s", "atom": "C7", "which_is": "C in C4H10N, bonded to 2 H, N and C", "atoms_like_it_with_itself": 2, "bond_lengths_ang": {"H": [1.09, 1.1], "N": [1.48], "C": [1.52]}, "height_over_the_clean_face's_outermost_heavy_atom_ang": 2.7, "binding_energy_eV": {"r²SCAN": 285.74, "RPBE": 285.71, "PBEsol": 285.71}, "shifts": [{"from": "free Ta(NtBu)(NEt2)3's C bonded to 2 H, N and C (the mean of 6 such atoms, at 290.82 eV in r²SCAN, which lie from 290.63 to 291.03)", "eV": {"r²SCAN": -1.32, "RPBE": -1.36, "PBEsol": -1.28}, "initial-state_part_in_r²SCAN_eV": 0.59, "final-state_part_in_r²SCAN_eV": -1.91}], "in_r²SCAN": {"bader_charge_without_and_with_the_hole_e": [0.33, -0.76], "species'_gain_of_bader_electrons_with_the_hole": 0.51, "correction_for_the_hole's_images_already_included_eV": -0.02}}, {"line": "C 1s", "atom": "C8", "which_is": "C in C12H29N3Ta, bonded to N and 3 C", "atoms_like_it_with_itself": 1, "bond_lengths_ang": {"N": [1.43], "C": [1.53, 1.54, 1.54]}, "height_over_the_clean_face's_outermost_heavy_atom_ang": 3.7, "binding_energy_eV": {"r²SCAN": 286.27, "RPBE": 286.26, "PBEsol": 286.36}, "shifts": [{"from": "free Ta(NtBu)(NEt2)3's C bonded to N and 3 C", "eV": {"r²SCAN": -0.78, "RPBE": -0.82, "PBEsol": -0.73}, "initial-state_part_in_r²SCAN_eV": 0.81, "final-state_part_in_r²SCAN_eV": -1.59}], "in_r²SCAN": {"bader_charge_without_and_with_the_hole_e": [0.5, -0.63], "species'_gain_of_bader_electrons_with_the_hole": 0.6, "correction_for_the_hole's_images_already_included_eV": -0.05}}, {"line": "Ti 2p3/2", "atom": "Ti9", "which_is": "surface Ti bonded to 7 Si, and to N and Ta of the species", "atoms_like_it_with_itself": 1, "bond_lengths_ang": {"Si": "2.57 to 2.81", "species N": [2.35], "species Ta": [3.32]}, "height_over_the_clean_face's_outermost_heavy_atom_ang": 0.1, "binding_energy_eV": {"r²SCAN": 453.91, "RPBE": 453.9, "PBEsol": 453.88}, "shifts": [{"from": "the substrate's own line", "eV": {"r²SCAN": 0.56, "RPBE": 0.51, "PBEsol": 0.52}, "initial-state_part_in_r²SCAN_eV": 0.9, "final-state_part_in_r²SCAN_eV": -0.34}], "in_r²SCAN": {"bader_charge_without_and_with_the_hole_e": [1.29, 0.88], "correction_for_the_hole's_images_already_included_eV": 0.0}}, {"line": "Si 2p3/2", "atom": "Si10", "which_is": "surface Si bonded to Si and 4 Ti, and to Ta of the species", "atoms_like_it_with_itself": 2, "bond_lengths_ang": {"Si": [2.49], "Ti": [2.58, 2.7, 2.72, 2.81], "species Ta": [2.72]}, "height_over_the_clean_face's_outermost_heavy_atom_ang": 0.0, "binding_energy_eV": {"r²SCAN": 98.54, "RPBE": 98.68, "PBEsol": 98.82}, "shifts": [{"from": "the substrate's own line", "eV": {"r²SCAN": -0.43, "RPBE": -0.39, "PBEsol": -0.34}, "initial-state_part_in_r²SCAN_eV": -0.31, "final-state_part_in_r²SCAN_eV": -0.12}], "in_r²SCAN": {"bader_charge_without_and_with_the_hole_e": [-0.82, -1.25], "range_of_the_like_atoms'_initial-state_shifts_from_this_one_eV": [0.0, 0.31], "correction_for_the_hole's_images_already_included_eV": 0.0}}, {"line": "Ti 2p3/2", "atom": "Ti11", "which_is": "surface Ti bonded to H and 8 Si", "atoms_like_it_with_itself": 1, "bond_lengths_ang": {"H": [2.15], "Si": "2.56 to 2.88"}, "height_over_the_clean_face's_outermost_heavy_atom_ang": 0.0, "binding_energy_eV": {"r²SCAN": 453.8, "RPBE": 453.8, "PBEsol": 453.77}, "shifts": [{"from": "the substrate's own line", "eV": {"r²SCAN": 0.45, "RPBE": 0.41, "PBEsol": 0.41}, "initial-state_part_in_r²SCAN_eV": 0.78, "final-state_part_in_r²SCAN_eV": -0.33}], "in_r²SCAN": {"bader_charge_without_and_with_the_hole_e": [1.25, 0.84], "correction_for_the_hole's_images_already_included_eV": 0.0}}, {"line": "Ti 2p3/2", "atom": "Ti12", "which_is": "surface Ti bonded to H and 7 Si, and to C of the species", "atoms_like_it_with_itself": 1, "bond_lengths_ang": {"H": [2.14], "Si": "2.47 to 2.84", "species C": [2.75]}, "height_over_the_clean_face's_outermost_heavy_atom_ang": -0.1, "binding_energy_eV": {"r²SCAN": 453.59, "RPBE": 453.61, "PBEsol": 453.59}, "shifts": [{"from": "the substrate's own line", "eV": {"r²SCAN": 0.23, "RPBE": 0.22, "PBEsol": 0.23}, "initial-state_part_in_r²SCAN_eV": 0.54, "final-state_part_in_r²SCAN_eV": -0.31}], "in_r²SCAN": {"bader_charge_without_and_with_the_hole_e": [1.18, 0.77], "correction_for_the_hole's_images_already_included_eV": 0.0}}], "agreement_of_the_functionals": {"shifts_whose_sign_they_agree_on": 12, "shifts_whose_sign_they_disagree_on": 0, "their_mean_span": "0.09 eV, or 11% of the shifts' mean size"}, "clean_face's_top_atoms'_binding_energies_in_r²SCAN_eV": ["Si bonded to 2 Si and 4 Ti, 0.1 Å deep: 99.04", "Ti bonded to 8 Si, 0.1 Å deep: 453.74", "Ti bonded to 10 Si, 2.2 Å deep: 453.35", "Ti bonded to 10 Si, 2.1 Å deep: 453.68", "Si bonded to 2 Si and 5 Ti, 2.2 Å deep: 99.11"], "structure": {"about": "In Å, with z along the outward normal. The atoms with lines are numbered, and the rest of the species and the slab's nearest atoms follow.", "cell_ang": [[12.547, 0.0, 0.0], [-1.763, 12.492, 0.0], [0.0, 0.0, 24.0]], "atoms": ["Ta1 0.00 0.00 0.00", "N2 3.57 -1.78 -0.63", "C3 5.55 -0.38 0.20", "N4 -1.67 1.41 -0.01", "N5 -0.64 -1.43 0.89", "N6 1.30 0.78 1.35", "C7 3.29 -2.79 0.41", "C8 -1.18 -2.66 1.40", "Ti9 1.83 -1.67 -2.21", "Si10 1.09 1.04 -2.26", "Ti11 -2.59 -3.19 -2.31", "Ti12 6.43 -0.22 -2.39", "C -0.07 -3.71 1.55", "C -2.26 -3.23 0.45", "C -1.83 -2.42 2.77", "H 0.43 -3.86 0.60", "H -0.48 -4.66 1.89", "H 0.66 -3.37 2.28", "H -2.83 -4.04 0.91", "H -1.72 -3.68 -0.41", "H -2.96 -2.44 0.15", "H -2.73 -1.80 2.67", "H -1.13 -1.91 3.43", "H -2.12 -3.37 3.22", "C 4.50 -3.28 1.20", "C 4.03 -0.53 0.03", "H 4.96 -2.49 1.79", "H 5.27 -3.69 0.53", "H 4.19 -4.08 1.88", "H 2.54 -2.36 1.09", "H 2.81 -3.65 -0.06", "H 3.54 -0.50 1.01", "H 3.64 0.32 -0.52", "H 5.83 -0.06 1.21", "H 5.95 0.45 -0.42", "H 6.10 -1.31 0.01", "C -2.24 3.80 0.74", "C -1.26 2.64 0.72", "C -2.97 0.91 0.53", "C -3.06 0.84 2.05", "H -2.35 4.24 -0.26", "H -1.86 4.57 1.41", "H -3.24 3.52 1.08", "H -1.02 2.37 1.76", "H -0.33 2.99 0.27", "H -3.79 1.53 0.14", "H -3.12 -0.09 0.12", "H -3.11 1.83 2.51", "H -3.96 0.30 2.33", "H -2.20 0.31 2.46", "C 0.74 0.94 3.79", "C 1.46 0.18 2.68", "C 1.95 2.09 1.24", "C 3.31 2.28 1.90", "H 0.92 0.47 4.76", "H -0.33 0.95 3.61", "H 1.08 1.98 3.86", "H 1.08 -0.83 2.63", "H 2.53 0.11 2.93", "H 2.05 2.31 0.16", "H 1.28 2.88 1.63", "H 3.67 3.28 1.67", "H 3.25 2.19 2.99", "H 4.05 1.57 1.54", "Si 4.47 -2.27 -2.20", "Ti -1.60 1.42 -2.17", "Si 2.80 -4.29 -2.39", "Si 6.87 -1.46 -4.48", "Si 1.46 -0.29 -4.34", "Si 7.01 2.20 -2.43", "Si 4.50 1.38 -2.68", "Si -2.13 -4.48 -4.47", "Ti 0.57 2.30 -4.45", "Si -3.05 -1.91 -4.49", "Si -3.43 -0.75 -2.44", "Si 2.36 -2.92 -4.43", "Si 5.99 1.16 -4.56", "Si -1.70 -5.66 -2.40", "Si 0.22 -3.79 -2.38", "Si -0.80 -1.07 -2.33", "Si 7.21 -2.78 -2.33", "Si -4.45 -5.14 -2.31", "Ti 2.73 3.18 -2.36", "Si -3.28 3.30 -2.62", "Si -0.15 3.64 -2.41", "Ti 4.16 -0.83 -4.35", "Ti 8.59 0.78 -4.36", "Ti 5.41 -4.71 -2.41"]}, "run_times": ["the ground state of a slab in VASP, in PBEsol and then RPBE and then r²SCAN (156 atoms): 3,693 s on 16 vCPUs (Intel Xeon).", "a core hole of a slab in VASP, in PBEsol and then RPBE and then r²SCAN, 12 runs (156 atoms): 3,247 to 8,005 s each on 16 vCPUs (AMD EPYC, Intel Xeon)."]}